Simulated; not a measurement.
{"material": "amorphous Ge₁₀Se₉₀", "nominal_atomic_percent": {"Ge": 10.0, "Se": 90.0}, "how_its_cells_were_made": "A learned potential (a NEP) cooled 6 melts of about 100 atoms (starting temperature 1200 K) at 0.7 K/ps, under 0.3 GPa, and another, PET-MAD, annealed them. VASP, in r²SCAN+rVV10 without spin, then relaxed each glass's atoms and volume at 0 K. The melts were cooled under a load, which was chosen to bring six trial glasses near their measured densities. So fast a quench leaves more disorder than a real glass has, and the composition may really crystallise or unmix.", "cell": "Number 6 of 6. One cell's values scatter about the glass's.", "atoms_in_the_cell": {"Ge": 10, "Se": 90}, "structure": {"method": "A learned potential's quench, last relaxed in r²SCAN+rVV10 by our DFT code.", "cubic_cell_side_angstrom": 14.549, "positions_angstrom": {"Ge": [[7.28, 6.95, 1.53], [11.02, 13.36, 11.19], [10.0, 5.9, 14.16], [6.25, 5.03, 6.48], [3.81, 8.19, 9.86], [6.54, 5.86, 9.42], [8.11, 12.97, 12.92], [11.15, 6.95, 7.37], [0.34, 5.17, 14.06], [3.75, 7.16, 1.54]], "Se": [[12.95, 13.69, 7.21], [1.93, 10.26, 0.96], [13.44, 10.95, 12.11], [7.37, 14.48, 11.25], [2.15, 5.67, 2.52], [0.15, 6.42, 1.55], [14.18, 2.92, 6.05], [6.37, 12.01, 3.71], [14.17, 9.6, 0.79], [12.95, 11.33, 14.42], [5.52, 3.93, 8.45], [12.95, 1.2, 9.56], [4.97, 11.7, 14.26], [11.83, 7.82, 3.91], [14.38, 2.89, 2.29], [3.34, 8.21, 6.17], [5.28, 6.85, 11.16], [5.98, 1.06, 5.19], [5.77, 2.81, 2.0], [4.73, 8.79, 3.01], [3.25, 13.76, 4.77], [9.56, 12.7, 6.25], [2.62, 7.06, 8.12], [8.26, 3.12, 13.38], [7.96, 1.84, 6.2], [7.94, 8.71, 0.07], [9.07, 5.44, 1.77], [10.65, 0.77, 9.85], [12.35, 4.05, 2.62], [6.69, 7.67, 3.72], [11.26, 12.58, 2.86], [5.43, 5.79, 0.6], [3.31, 0.57, 0.5], [1.51, 0.88, 7.76], [4.52, 5.13, 4.81], [8.25, 10.84, 11.91], [11.97, 7.24, 14.35], [6.9, 7.14, 7.44], [6.94, 12.76, 0.43], [13.54, 7.83, 9.49], [6.54, 10.7, 5.68], [8.33, 7.1, 12.91], [3.77, 0.7, 8.17], [12.34, 4.33, 5.78], [10.32, 13.65, 13.44], [0.66, 13.37, 6.75], [10.15, 1.38, 1.48], [0.36, 12.77, 2.59], [14.5, 4.48, 10.07], [10.52, 3.77, 13.25], [5.15, 2.03, 14.46], [5.19, 9.89, 8.94], [13.44, 2.81, 11.28], [3.88, 0.24, 10.51], [6.47, 0.72, 2.95], [8.63, 5.18, 10.36], [13.81, 11.45, 4.32], [7.7, 3.11, 11.08], [13.22, 8.13, 7.16], [11.46, 4.69, 7.99], [2.21, 3.81, 9.89], [10.87, 2.49, 3.49], [9.79, 10.85, 3.48], [10.48, 8.91, 2.34], [1.54, 10.44, 9.32], [2.98, 8.54, 14.29], [14.52, 2.82, 14.51], [2.18, 10.19, 5.95], [11.01, 10.87, 6.57], [2.48, 5.54, 13.07], [2.84, 3.43, 12.13], [4.13, 12.22, 3.17], [0.49, 9.5, 4.37], [13.43, 13.13, 11.23], [13.23, 6.18, 12.64], [1.41, 4.35, 6.75], [5.53, 13.14, 10.48], [8.18, 4.04, 5.44], [11.67, 9.07, 10.22], [3.55, 13.46, 13.49], [12.29, 11.72, 8.38], [9.71, 11.59, 10.19], [1.45, 0.07, 3.51], [3.53, 11.6, 8.75], [10.12, 6.82, 5.21], [7.48, 12.2, 7.22], [9.34, 14.07, 2.55], [9.84, 7.94, 9.1], [3.22, 3.34, 5.56], [2.23, 9.33, 11.26]]}}, "density": {"method": "The volume that VASP's r²SCAN+rVV10 gave after the learned potential's quench.", "known_error": "It was about 4% under the measured density in 32 chalcogenide glasses and films.", "g_per_cm3": 4.22}, "thermal_conductivity": {"method": "Calculated by the harmonic theory of Allen and Feldman, in r²SCAN+rVV10 without spin, by our plane-wave PAW DFT code. That relaxed the cell's atoms again at its volume, to 0.003 eV/Å, and found its force constants by perturbation theory, at 300 eV and Γ. They were interpolated to 4×4×4 wavevectors, with the long-ranged forces of the Born charges. A mode's diffusivity sums its couplings to the others by the heat flux, and we gave that sum's delta function a Gaussian's standard deviation of 0.35 meV, which is four spacings of the lower half of the modes. The modes have Bose–Einstein statistics, and the structure is frozen at every temperature. Anharmonicity, the long free paths of sound waves, any electrons' heat and a film's interfaces are left out.", "known_error": "It usually reads low, and it failed its check on changes. For about 35 chalcogenide glasses and films at room temperature, it gave a median of about 0.75 of the measured value, and 0.6 to 1.15 for eight in ten. Most bulk selenides read about 0.7, as did Ge₂Sb₂Te₅, the best-measured film, while one laboratory's films and two Te-rich glasses mostly read high. It followed the changes among bulk Ge–Ga–Se glasses, but among like tellurides it did worse than assuming none. Other temperatures are unchecked, and many such glasses soften or crystallise below 600 K.", "at_300_k_w_per_m_k": 0.131, "along_x_y_and_z_at_300_k_w_per_m_k": [0.151, 0.12, 0.122], "by_temperature_w_per_m_k": {"100 K": 0.121, "150 K": 0.127, "200 K": 0.129, "250 K": 0.13, "300 K": 0.131, "400 K": 0.132, "500 K": 0.132, "600 K": 0.132}}, "dielectric_response": {"method": "Perturbation theory in r²SCAN+rVV10 by our DFT code, on one shifted k-point, with the ions' part from the harmonic modes at Γ. One soft mode can dominate that part in a cell.", "known_error": "These weren't checked against measurements, and defect levels in a quenched cell's gap can inflate them. In 99 chalcogenide cells the electronic constant was a median 6% above that of a method in VASP, and the static one 9%.", "electronic_dielectric_constant": 7.2, "static_dielectric_constant": 9.11, "mean_born_charges_e": {"Ge": 2.38, "Se": -0.26}}, "run_times": ["r²SCAN+rVV10 relaxation, perturbation theory with a field and Allen–Feldman sums in our DFT code (100 atoms): 1,262 s on 16 vCPUs (AMD EPYC)."]}